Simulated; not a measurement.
{"formula": "Ag8TiSe6", "space_group": "Pmn2_1", "property": "spin–orbit splittings at the band edges", "method": {"name": "r²SCAN with spin–orbit coupling", "program": "dft", "known_error": "In our tests on 11 semiconductors with no atom heavier than tellurium, r²SCAN's split-off energies were typically 5% under the measured ones (in Carrier and Wei, arXiv:cond-mat/0403409), while its gaps are usually too narrow, and its spin splittings have had only one test against measurement (Sakano et al., arXiv:1205.3005)."}, "notes": ["The bands, and so the gap, were made self-consistent with spin–orbit coupling, with no atom moved.", "The remaining notes are on the crystal's structure and ground state.", "r²SCAN puts Cu's and Ag's filled d levels too high, so such a compound's gap is typically 0.6 to 1.1 eV too narrow, and can close."], "structure": {"cell": {"a": 8.031, "b": 7.725, "c": 10.881}, "sites": [["Ag", "2a", 0, 0.1207, 0], ["Ag", "2a", 0, 0.2021, 0.4307], ["Ag", "4b", 0.1885, 0.0306, 0.2286], ["Ag", "4b", 0.2113, 0.6124, 0.8246], ["Ag", "4b", 0.2279, 0.6661, 0.1061], ["Ti", "2a", 0, 0.7651, 0.4751], ["Se", "2a", 0, 0.0019, 0.6182], ["Se", "2a", 0, 0.3181, 0.2033], ["Se", "2a", 0, 0.5223, 0.6143], ["Se", "2a", 0, 0.7835, 0.9649], ["Se", "4b", 0.2486, 0.2535, 0.8569]], "relaxed_in": "r²SCAN", "starting_structure": "a calculated one from the Alexandria database"}, "values": {"r²SCAN_gap_without_the_coupling_eV": 0.87, "r²SCAN_gap_with_the_coupling_eV": 0.85, "valence_top_at": "Γ", "conduction_bottom_at": "Γ", "valence_spin_splitting_meV": 0, "valence_spin_splitting_coefficient_α_eV_Å": 0.16, "conduction_spin_splitting_meV": 0, "conduction_spin_splitting_coefficient_α_eV_Å": 0.15}, "ground_state": {"method": "r²SCAN", "program": "dft", "energy_above_hull_meV_per_atom": 10, "magnetic_order": "none"}, "notes_on_the_results": {"notes": ["Without the coupling, neither edge is a threefold level that lies clear of the other bands, so no split-off energy is given.", "Spins at the valence edge: the band's two branches lie within 1 meV of each other. Near Γ they part by 2αk, with a linear coefficient α of 0.16 eV Å along [0 1 0], 0.09 along [1 0 0], and next to nothing at right angles to both. The spins turn the opposite way to k as k goes round the point, in Dresselhaus's pattern. Their component along any one axis makes up at most 81% of their squared length, with each direction of k weighted by its splitting squared. But the spin–orbit field that splits the branches keeps less to one axis than the spins do, since they follow it more fully along some axes than along others. The field's share, which is the largest α² over the sum of α² along α's three principal axes, is 74%, and counts as the overall share. Rashba's pattern makes up 11% of the spins' squared length, with the same weights.", "Spins at the conduction edge: the band's two branches lie within 1 meV of each other. Near Γ they part by 2αk, with a linear coefficient α of 0.15 eV Å along [0 1 0], 0.11 along [1 0 0], and next to nothing at right angles to both. The spins circle round the point at right angles to k, in Rashba's pattern. Their component along any one axis makes up at most 65% of their squared length, with each direction of k weighted by its splitting squared. Rashba's pattern makes up 98% of the spins' squared length, with the same weights."]}, "run_times": {"this_property": ["r²SCAN+SOC single point with band energies (30 atoms, 24 k-points, with a search for the band edges over many further k-points): 8.8 min on 16 vCPUs (Intel Xeon)."]}}